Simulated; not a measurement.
{"formula": "CaSnS3", "space_group": "R-3", "property": "orbital make-up of the electronic states", "method": {"name": "r²SCAN, with Löwdin's projections of the states", "program": "our DFT code", "known_error": "In our tests on 61 crystals, our DFT code and VASP agreed within 0.05 eV on a centre and 1 point on a share nine times in ten, but another choice of orbitals often changes a share by 10 to 60% of itself, and typically moves a centre by 0.1 eV, or by 0.3 for an early metal's d and 0.7 for a metal's p."}, "notes": ["Our DFT code projects the states on free atoms' orbitals, made orthogonal by Löwdin's method, and our own script averages over energy, so counts and shares are approximate.", "A shell's centre is the mean energy of the middle 80% of its filled states, over all its element's atoms, and its marks are the means around their 10% and 90% points. Its count includes its share of the bonds, so a formally empty shell has one too.", "Energies are from the valence-band top, and states are counted down to −17 eV. A shell may have gaps between its marks, so its centre is a mean and needn't be a level. Weight in a distant band can pull a mark far out, and the centre too.", "The shares of the highest filled and the lowest empty state are means over any states that are degenerate with them. Those within 0.3 eV can differ, since a flatter band nearby can outweigh that state.", "The rest of the states lies in shells that aren't named, such as most elements' outer s, or in no orbital, as between the atoms. Most metals' empty p shells aren't projected on, so their neighbours' counts and shares take in part of that weight.", "The empty d shell of Ca is projected on for the shares, and not for the counts.", "The d shell of Ca is wide enough to take in part of the neighbours' states, so its weight in the filled states can be too high.", "These states are calculated without spin–orbit coupling, which would split Sn 5p.", "The remaining notes are on the crystal's structure and ground state.", "The gap in r²SCAN is typically 20 to 30% too narrow, by our tests."], "structure": {"cell": {"a": 6.68, "c": 18.642}, "sites": [["Ca", "6c", 0, 0, 0.1431], ["Sn", "6c", 0, 0, 0.3421], ["S", "18f", 0.0166, 0.3812, 0.9214]], "relaxed_in": "r²SCAN", "starting_structure": "a calculated one from the Open Quantum Materials Database"}, "values": {"filled_shells": {"Sn 5s": {"electrons_per_atom": 1.2, "centre_eV": -7.49, "lower_mark_eV": -12.9, "upper_mark_eV": -5.2}, "Sn 5p": {"electrons_per_atom": 1.9, "centre_eV": null, "lower_mark_eV": null, "upper_mark_eV": -1.9}, "S 3p": {"electrons_per_atom": 4.9, "centre_eV": -1.55, "lower_mark_eV": -4.2, "upper_mark_eV": -0.3}}, "shares_within_0.3_eV_of_the_valence_band_top_percent": {"S 3p": 95, "Ca 3d": 2, "Sn 5p": 1, "the rest": 2}, "shares_within_0.3_eV_of_the_conduction_band_bottom_percent": {"S 3p": 44, "Sn 5s": 34, "Ca 3d": 13, "Sn 5p": 1, "the rest": 8}, "shares_of_the_highest_filled_state_percent": {"S 3p": 97, "Ca 3d": 1, "the rest": 1}, "shares_of_the_lowest_empty_state_percent": {"S 3p": 48, "Sn 5s": 36, "Ca 3d": 6, "Sn 5p": 1, "the rest": 10}}, "ground_state": {"method": "r²SCAN", "program": "our DFT code", "energy_above_hull_meV_per_atom": 66, "magnetic_order": "none"}, "notes_on_the_results": {"notes": ["Part of Sn 5p lies far down, among the s bands, which pull its lower mark down to −12.0 eV, and can pull its centre too, which comes out at −5.52 eV, so neither is given as a value."]}, "run_times": {"this_property": ["Our DFT code, r²SCAN single point with density of states, 2 runs (10 atoms, 5×5×5 k-mesh, 10×10×10 k-mesh for the density of states): 13 to 14 s each on 16 vCPUs (AMD EPYC).", "Of these, the runs added for the analysis of the shells (methods run: r²SCAN) used 3.5 vCPU-minutes.", "Of these, the runs added for the analysis of the band edges (methods run: r²SCAN) used 3.7 vCPU-minutes.", "A calculation may also rest on runs that weren't added for it."]}}